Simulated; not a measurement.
{"material": "amorphous Hf₀.₈Al₀.₂O₁.₁₆N₀.₅ on 4H-SiC", "family": "amorphous insulators on GaN and silicon carbide", "design": {"channel": "4H-SiC", "host": "Hf", "guest": "Al", "share": 0.2, "nitrogen": 0.3}, "what": "one cell of amorphous Hf₀.₈Al₀.₂O₁.₁₆N₀.₅", "formula": "Al8Hf32N20O46", "method": "Quenched from the melt with the learned potential PET-MAD, which also gave the vibrations, and relaxed with its cell in r²SCAN (our DFT code). The gap with vibrations is from one snapshot, so its difference from the gap at rest is noisy. A gap is at Γ. It passes over one filled level for every 20 anions, and up to as many empty ones that are spread over fewer than ten atoms. The optical permittivity is from r²SCAN in VASP.", "check_against_measurements": {"summary": "Barriers for holes were compared with 18 photoemission values from three groups, mostly of simple oxides on GaN. A change of insulator within one group's values was 0.63 eV off, against 1.03 eV for predicting no change, but among the metal oxides alone it was hardly better than predicting no change. Barriers for electrons failed the same check (1.6 eV off, no better than no change), and oxynitrides, the interface's own dipole and the other properties are unchecked.", "properties": {"barrier for holes": {"bar": "missed, with an error in a change of 0.63 eV, where 0.5 was allowed and predicting no change gives 1.03", "least_change_taken_as_resolved": "0.65 eV"}}, "failed": {"barrier for electrons": "an error in a change of 1.63 eV, against a bar of 0.50 and 1.60 for predicting no change"}}, "known_limit": "Against 12 measured cases on GaN and SiC, ten of this method's conduction edges were within about 0.8 eV, as often high as low. MgO's was about 3 eV too low, and that of an oxide of Al and Ti 1.5 eV too high. So a change in the barrier for electrons between insulators was no better than predicting none.", "caveats": ["By our own rule, a cell is partly crystallised if its cations' strongest Bragg peak is over half a perfect crystal's. Glassy ones have 0.15 to 0.4 of it, and some lie between.", "The hybrid's gaps of these glasses can miss those of real films by about 2 eV either way. Silica's is 9.9 eV against a measured 8.9 (Afanas'ev and Stesmans, 2000), and MgO's barriers on GaN are 2.3 eV for holes and 0.1 for electrons, against a measured 1.2 and 2.8 (Supardan and colleagues, 2019)."], "quench_ps": 13.8, "partly_crystallised": false, "density_g_cm3": 8.581, "optical_permittivity_zz": 4.803, "gap_ev": {"r2scan": 3.286, "hse06": 4.113, "dielectric_dependent_pbe0": 4.521, "dielectric_dependent_pbe0_with_vibrations": 4.029}, "cations": {"Al": {"anions_around": 4.25, "median_bond_angstrom": 1.817}, "Hf": {"anions_around": 6.094, "median_bond_angstrom": 2.131}}, "largest_force_left_ev_angstrom": 0.022, "structure_from_learned_potential": {"lattice_angstrom": [[11.105, 0.0, 0.0], [0.0, 11.105, 0.0], [0.0, 0.0, 11.105]], "sites_fractional": [["O", 0.3516, 0.2013, 0.6044], ["O", 0.2251, 0.3913, 0.7047], ["O", 0.2015, 0.3568, 0.4736], ["O", 0.9567, 0.5425, 0.0808], ["O", 0.4612, 0.9871, 0.5501], ["O", 0.9637, 0.562, 0.3619], ["Hf", 0.3634, 0.4062, 0.5755], ["Hf", 0.54, 0.9634, 0.3876], ["Hf", 0.9695, 0.091, 0.0385], ["Hf", 0.0502, 0.9951, 0.6515], ["Hf", 0.7403, 0.1856, 0.5391], ["Al", 0.8395, 0.6508, 0.0879], ["Hf", 0.4685, 0.2096, 0.7602], ["N", 0.3382, 0.2576, 0.8846], ["O", 0.8379, 0.3705, 0.2338], ["O", 0.1318, 0.7336, 0.1559], ["Hf", 0.2401, 0.0249, 0.8734], ["N", 0.1265, 0.1348, 0.7619], ["O", 0.4286, 0.7639, 0.4648], ["Hf", 0.0295, 0.118, 0.343], ["O", 0.1298, 0.8943, 0.7988], ["O", 0.3262, 0.593, 0.0269], ["Hf", 0.3611, 0.4413, 0.88], ["Al", 0.6309, 0.4143, 0.8975], ["O", 0.4117, 0.0348, 0.8048], ["O", 0.891, 0.8815, 0.7531], ["N", 0.509, 0.7415, 0.9703], ["O", 0.4746, 0.5344, 0.2782], ["O", 0.6571, 0.7939, 0.4186], ["Hf", 0.2826, 0.3412, 0.3023], ["Hf", 0.7731, 0.0205, 0.777], ["Hf", 0.8622, 0.426, 0.4161], ["O", 0.3003, 0.8832, 0.9861], ["Hf", 0.1432, 0.2728, 0.8978], ["O", 0.9853, 0.293, 0.0148], ["O", 0.3508, 0.2857, 0.1435], ["N", 0.0126, 0.365, 0.7773], ["O", 0.6688, 0.5441, 0.8064], ["Hf", 0.4568, 0.8881, 0.0884], ["O", 0.9964, 0.404, 0.533], ["O", 0.6299, 0.0992, 0.683], ["N", 0.0488, 0.941, 0.3089], ["Hf", 0.6585, 0.7259, 0.8574], ["Hf", 0.2886, 0.0647, 0.4885], ["O", 0.4134, 0.7555, 0.1998], ["Hf", 0.8549, 0.724, 0.6259], ["N", 0.1609, 0.1197, 0.0166], ["Al", 0.0245, 0.8468, 0.178], ["N", 0.6599, 0.764, 0.663], ["N", 0.3918, 0.7914, 0.7301], ["Al", 0.8902, 0.3972, 0.0886], ["N", 0.2088, 0.5083, 0.2637], ["O", 0.4141, 0.0722, 0.0868], ["Hf", 0.3257, 0.7288, 0.8927], ["N", 0.0992, 0.1198, 0.5173], ["O", 0.1246, 0.6738, 0.9145], ["O", 0.964, 0.8327, 0.5342], ["N", 0.9889, 0.9105, 0.0297], ["N", 0.6617, 0.0961, 0.3983], ["N", 0.857, 0.1211, 0.8947], ["Hf", 0.5149, 0.9197, 0.7073], ["N", 0.1928, 0.1783, 0.285], ["N", 0.4896, 0.3973, 0.7198], ["O", 0.8708, 0.0837, 0.6302], ["O", 0.1751, 0.7191, 0.404], ["O", 0.3829, 0.0218, 0.3353], ["Hf", 0.5081, 0.5953, 0.1057], ["Hf", 0.3359, 0.6491, 0.3356], ["Hf", 0.7148, 0.7785, 0.2521], ["Hf", 0.8607, 0.2958, 0.8424], ["N", 0.202, 0.9077, 0.5538], ["O", 0.2917, 0.5869, 0.7775], ["Al", 0.2729, 0.1407, 0.1403], ["Hf", 0.992, 0.8005, 0.8872], ["O", 0.555, 0.5522, 0.51], ["Al", 0.5703, 0.7094, 0.5249], ["O", 0.1176, 0.6265, 0.6151], ["Hf", 0.1179, 0.5327, 0.4503], ["O", 0.5898, 0.324, 0.2269], ["N", 0.6847, 0.3601, 0.4627], ["O", 0.1771, 0.4477, 0.9435], ["Al", 0.558, 0.4142, 0.3592], ["Hf", 0.1004, 0.539, 0.7764], ["O", 0.8029, 0.5641, 0.555], ["Hf", 0.5188, 0.2429, 0.0685], ["O", 0.4277, 0.3398, 0.4139], ["N", 0.6866, 0.6319, 0.1523], ["O", 0.6617, 0.144, 0.1114], ["O", 0.7552, 0.3173, 0.6953], ["O", 0.9425, 0.6483, 0.763], ["O", 0.8833, 0.7655, 0.1961], ["O", 0.603, 0.9089, 0.2048], ["Hf", 0.734, 0.2056, 0.2591], ["O", 0.8789, 0.226, 0.4178], ["O", 0.8159, 0.7269, 0.9498], ["O", 0.6421, 0.914, 0.8511], ["Hf", 0.6602, 0.4649, 0.6285], ["Hf", 0.1499, 0.5744, 0.0966], ["Al", 0.0915, 0.8502, 0.4357], ["N", 0.5095, 0.4428, 0.0004], ["N", 0.3133, 0.5646, 0.5005], ["O", 0.7783, 0.4004, 0.9702], ["Hf", 0.2803, 0.7301, 0.5939], ["O", 0.5989, 0.2511, 0.8931], ["O", 0.9005, 0.1285, 0.1998], ["Hf", 0.1029, 0.2783, 0.6207]]}, "structure_after_r2scan": {"lattice_angstrom": [[10.813, 0.194, -0.313], [0.194, 11.269, -0.065], [-0.313, -0.065, 11.04]], "sites_fractional": [["O", 0.3356, 0.2063, 0.5995], ["O", 0.2356, 0.4098, 0.7023], ["O", 0.1988, 0.3646, 0.4711], ["O", 0.9562, 0.547, 0.0771], ["O", 0.4504, 0.9838, 0.5198], ["O", 0.9305, 0.5663, 0.3569], ["Hf", 0.3701, 0.4257, 0.5718], ["Hf", 0.5581, 0.9523, 0.362], ["Hf", 0.982, 0.0829, 0.0401], ["Hf", 0.0532, 0.0156, 0.6746], ["Hf", 0.7312, 0.1885, 0.5329], ["Al", 0.8387, 0.664, 0.0924], ["Hf", 0.4687, 0.2122, 0.7571], ["N", 0.3509, 0.2671, 0.8978], ["O", 0.8438, 0.3603, 0.2264], ["O", 0.167, 0.7312, 0.1752], ["Hf", 0.2662, 0.0294, 0.8995], ["N", 0.1432, 0.1461, 0.7748], ["O", 0.4054, 0.7606, 0.4684], ["Hf", 0.0303, 0.1184, 0.3475], ["O", 0.1294, 0.9113, 0.8209], ["O", 0.3312, 0.5927, 0.0262], ["Hf", 0.3613, 0.4518, 0.8787], ["Al", 0.6252, 0.4127, 0.881], ["O", 0.409, 0.0431, 0.786], ["O", 0.8933, 0.8857, 0.7365], ["N", 0.5186, 0.7371, 0.9801], ["O", 0.4683, 0.5318, 0.2816], ["O", 0.6458, 0.7806, 0.4114], ["Hf", 0.276, 0.3355, 0.3059], ["Hf", 0.7673, 0.0245, 0.7708], ["Hf", 0.8515, 0.4123, 0.4059], ["O", 0.3004, 0.8778, 0.9974], ["Hf", 0.1532, 0.2727, 0.9174], ["O", 0.9881, 0.2959, 0.017], ["O", 0.3574, 0.2613, 0.1624], ["N", 0.0193, 0.3648, 0.7761], ["O", 0.6676, 0.5547, 0.8045], ["Hf", 0.473, 0.8908, 0.1047], ["O", 0.9919, 0.4076, 0.5293], ["O", 0.6207, 0.1074, 0.6692], ["N", 0.0571, 0.9463, 0.3177], ["Hf", 0.6513, 0.733, 0.8558], ["Hf", 0.2754, 0.0696, 0.489], ["O", 0.4282, 0.7468, 0.2066], ["Hf", 0.8395, 0.7328, 0.6251], ["N", 0.1714, 0.1203, 0.0367], ["Al", 0.0437, 0.8424, 0.1885], ["N", 0.6499, 0.7732, 0.656], ["N", 0.3941, 0.7954, 0.7371], ["Al", 0.8887, 0.4048, 0.0848], ["N", 0.1945, 0.5004, 0.2592], ["O", 0.416, 0.0667, 0.044], ["Hf", 0.3336, 0.7339, 0.9012], ["N", 0.0947, 0.1263, 0.5288], ["O", 0.1166, 0.6777, 0.9205], ["O", 0.9124, 0.7991, 0.4776], ["N", 0.9983, 0.9056, 0.0409], ["N", 0.659, 0.0982, 0.3872], ["N", 0.8762, 0.1141, 0.884], ["Hf", 0.5049, 0.921, 0.6889], ["N", 0.214, 0.1585, 0.3164], ["N", 0.4958, 0.4009, 0.7291], ["O", 0.865, 0.0864, 0.6277], ["O", 0.1505, 0.7188, 0.4059], ["O", 0.3964, 0.9927, 0.2589], ["Hf", 0.526, 0.5965, 0.1191], ["Hf", 0.3157, 0.6626, 0.3228], ["Hf", 0.7971, 0.7004, 0.3318], ["Hf", 0.8705, 0.2924, 0.8424], ["N", 0.1736, 0.9027, 0.5705], ["O", 0.2806, 0.6043, 0.7753], ["Al", 0.3009, 0.1099, 0.1685], ["Hf", 0.9926, 0.8104, 0.8889], ["O", 0.5288, 0.556, 0.5387], ["Al", 0.5576, 0.7087, 0.5195], ["O", 0.0957, 0.6298, 0.6125], ["Hf", 0.1075, 0.536, 0.4483], ["O", 0.5931, 0.3201, 0.2184], ["N", 0.6801, 0.3683, 0.4633], ["O", 0.1772, 0.4519, 0.9426], ["Al", 0.5524, 0.4044, 0.3459], ["Hf", 0.0903, 0.5435, 0.7755], ["O", 0.7808, 0.5836, 0.5325], ["Hf", 0.5104, 0.2466, 0.0525], ["O", 0.429, 0.341, 0.4155], ["N", 0.7102, 0.6183, 0.1824], ["O", 0.6554, 0.1373, 0.0967], ["O", 0.7539, 0.3216, 0.6964], ["O", 0.9277, 0.6506, 0.7652], ["O", 0.9054, 0.7608, 0.2073], ["O", 0.6256, 0.9063, 0.204], ["Hf", 0.7339, 0.1934, 0.2447], ["O", 0.8725, 0.2229, 0.4156], ["O", 0.8124, 0.7398, 0.9547], ["O", 0.6394, 0.92, 0.8392], ["Hf", 0.6669, 0.4759, 0.6312], ["Hf", 0.1513, 0.5752, 0.0911], ["Al", 0.0659, 0.8481, 0.4454], ["N", 0.5177, 0.4446, 0.9997], ["N", 0.2949, 0.5705, 0.4955], ["O", 0.7792, 0.4006, 0.9578], ["Hf", 0.2684, 0.7281, 0.6011], ["O", 0.6064, 0.2462, 0.8853], ["O", 0.9079, 0.1281, 0.1949], ["Hf", 0.1192, 0.2857, 0.6272]]}, "run_times": ["r²SCAN and HSE06 on the channel's crystal in our DFT code (8 atoms): 8 s on 16 vCPUs (Intel Xeon).", "melt, quench and vibrations of the glass with PET-MAD, 6 runs (106 atoms): 945 to 2,847 s each on 4 vCPUs (AMD EPYC, Intel Xeon).", "r²SCAN relaxation of the glass in our DFT code, 6 runs (106 atoms): 215 to 670 s each on 16 vCPUs (AMD EPYC, Intel Xeon).", "levels of the glass in our DFT code, once with HSE06 and twice with dielectric-dependent PBE0, 6 runs (106 atoms): 436 to 1,176 s each on 16 vCPUs (AMD EPYC, Intel Xeon).", "melt and quench of the insulator on the channel with PET-MAD, 10 runs (279 atoms): 593 to 1,929 s each on 16 vCPUs (AMD EPYC, Intel Xeon).", "r²SCAN relaxation of the stack in our DFT code, 10 runs (375 atoms): 245 to 558 s each on 16 vCPUs (AMD EPYC, Intel Xeon)."]}